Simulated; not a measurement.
{"formula": "Fr3AmF8", "space_group": "I4/mmm", "property": "orbital make-up of the electronic states", "method": {"name": "r²SCAN, with Löwdin's projections of the states", "program": "our DFT code", "known_error": "In our tests on 61 crystals, our DFT code and VASP agreed within 0.05 eV on a centre and 1 point on a share nine times in ten, but another choice of orbitals often changes a share by 10 to 60% of itself, and typically moves a centre by 0.1 eV, or by 0.3 for an early metal's d and 0.7 for a metal's p."}, "notes": ["Our DFT code projects the states on free atoms' orbitals, made orthogonal by Löwdin's method, and our own script averages over energy, so counts and shares are approximate.", "A shell's centre is the mean energy of the middle 80% of its filled states, over all its element's atoms, and its marks are the means around their 10% and 90% points. Its count includes its share of the bonds, so a formally empty shell has one too.", "What a shell has below the lowest energy that is counted, as in the 2s bands of N, O and F, is left out, so its count can be short.", "Energies are from the valence-band top, and states are counted down to −12 eV. A shell may have gaps between its marks, so its centre is a mean and needn't be a level. Weight in a distant band can pull a mark far out, and the centre too.", "In reality the 5f states of Am are much changed by spin–orbit coupling and by correlation, which are left out, so their figures are only a rough guide.", "The shares of the highest filled and the lowest empty state are means over any states that are degenerate with them. Those within 0.3 eV can differ, since a flatter band nearby can outweigh that state.", "The rest of the states lies in shells that aren't named, such as most elements' outer s, or in no orbital, as between the atoms. Most metals' empty p shells aren't projected on, so their neighbours' counts and shares take in part of that weight.", "The d shell of Am is wide enough to take in part of the neighbours' states, so its weight in the filled states can be too high.", "The remaining notes are on the crystal's structure and ground state.", "Nearly all the compounds of Am and Fr from which the hull is built are copies of like elements' compounds, so a missing competing phase is likelier than usual.", "A partly filled 5f shell has several states in r²SCAN, and a calculation can end in one that is up to 0.1 eV per atom above the lowest, with another gap and another ranking of the magnetic orders. In our tests against measurement, r²SCAN bound trivalent americium too weakly, by about 0.8 eV for each Am atom, and tetravalent by 0.4. So it can make americium divalent where it really isn't.", "The ground state's moments on americium are the spins alone, without the orbital moments that spin–orbit coupling brings. In trivalent americium, the usual kind, the orbital moment cancels the spin, so americium may really have no moment.", "r²SCAN puts the filled 5f levels of americium too high and the empty ones too low, so the real gap may be much wider than r²SCAN's, as it was by 1.5 to 2 eV in our tests of three dioxides.", "r²SCAN can choose the wrong magnetic order, or give one to a crystal that really has none."], "caution": "The crystal's structure or ground state is in some doubt; see the notes after the results.", "values": {"filled_shells": {"Am 6d": {"electrons_per_atom": 1.1, "centre_eV": -3.15, "lower_mark_eV": -4.5, "upper_mark_eV": -2.5}, "Am 5f": {"electrons_per_atom": 5.5, "centre_eV": -1.71, "lower_mark_eV": -2.9, "upper_mark_eV": -0.4}, "F 2p": {"electrons_per_atom": 5.5, "centre_eV": -1.91, "lower_mark_eV": -3.5, "upper_mark_eV": -0.8}}, "shares_within_0.3_eV_of_the_valence_band_top_percent": {"F 2p": 50, "Am 5f": 44, "the rest": 6}, "shares_within_0.3_eV_of_the_conduction_band_bottom_percent": {"Am 5f": 72, "F 2p": 25, "the rest": 3}, "shares_of_the_highest_filled_state_percent": {"F 2p": 53, "Am 5f": 41, "the rest": 6}, "shares_of_the_lowest_empty_state_percent": {"Am 5f": 75, "F 2p": 22, "the rest": 3}, "other_spins_edge_below_the_valence_band_top_eV": 0.72, "other_spins_edge_above_the_conduction_band_bottom_eV": 1.42, "top_and_bottom_have_opposite_spins": false}, "structure": {"cell": {"a": 6.528, "c": 12.983}, "sites": [["Fr", "2a", 0, 0, 0], ["Fr", "4d", 0, 0.5, 0.25], ["Am", "2b", 0, 0, 0.5], ["F", "16m", 0.1917, 0.1917, 0.401]], "relaxed_in": "r²SCAN", "starting_structure": "a guess, made by putting other elements into another crystal's structure, with its cell estimated from like compounds, by learned potentials and a fit to DFT's volumes"}, "ground_state": {"method": "r²SCAN", "program": "our DFT code", "energy_above_hull_meV_per_atom": 0, "magnetic_order": "ferromagnetic", "kind_of_order_is_decided_in_this_method": false}, "notes_on_the_results": {"notes": ["The remaining notes are on the crystal's structure and ground state.", "The magnetic order is undecided, since the lowest states are too close to rank with confidence."]}, "run_times": {"this_property": ["Our DFT code, r²SCAN single point with density of states (12 atoms, 5×5×5 k-mesh, 10×10×10 k-mesh for the density of states, spin-polarised): 48 s on 16 vCPUs (Intel Xeon)."]}}